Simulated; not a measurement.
{"formula": "WMoS4", "space_group": "Cmm2", "property": "piezoelectric response", "method": {"name": "r²SCAN+rVV10, from the Berry phases and stresses of strained cells, the Born charges and the vibrations at Γ, at 0 K, with the response to a field in r²SCAN", "program": "dft", "known_error": "In our tests of r²SCAN on three crystals like wurtzite, d₃₃ was 2 to 20% from the measured one, and a soft crystal's coefficients, or those whose electrons' and atoms' parts largely cancel, can be much further off."}, "notes": ["The coefficients are the independent ones of one domain, in Voigt's notation, with x along a and y in the plane of a and b. e is for a held strain, and d for a free crystal.", "The values leave out spin–orbit coupling."], "caution": "Some of these results are doubtful; see the notes after them.", "values": {"largest_longitudinal_e_C_per_m2": null, "largest_longitudinal_d_pC_per_N": null, "largest_shear_d_pC_per_N": null, "size_of_hydrostatic_d_pC_per_N": null, "largest_longitudinal_g_mV_m_per_N": null, "largest_thickness_coupling_k2_percent": null, "largest_shear_thickness_coupling_k2_percent": null, "largest_clamped_film_e31f_C_per_m2": null, "largest_harvesting_figure_GPa": null, "e_C_per_m2": null, "d_pC_per_N": null}, "structure": {"cell": {"a": 3.179, "b": 12.644, "c": 5.488}, "sites": [["W", "2a", 0, 0, 0], ["Mo", "2b", 0, 0.5, 0.4978], ["S", "4e", 0, 0.1233, 0.3318], ["S", "4e", 0, 0.3769, 0.833]], "relaxed_in": "r²SCAN+rVV10", "starting_structure": "a calculated one from the Open Quantum Materials Database"}, "ground_state": {"method": "r²SCAN+rVV10", "program": "dft", "energy_above_hull_meV_per_atom": 3, "magnetic_order": "none"}, "notes_on_the_results": {"notes": ["No reliable coefficients were found. With the atoms free, the lowest eigenvalue of the elastic constants, which counts a shear's constant twice, is −16.0 GPa, and still −12.3 GPa with the vibrations and strains stiffened by their likely error, so in this method the structure is mechanically unstable. The lowest eigenvalue belongs to the strain ε₄, with x along a and y in the plane of a and b. What the strained cells gave in r²SCAN+rVV10 follows. Those numbers are for a cell that is held in this shape, and don't count as results. Elastic constants, with the atoms free and no field: C₁₁ = 240, C₁₂ = 16.2, C₁₃ = 59.5, C₂₂ = 42.4, C₂₃ = 6.2, C₃₃ = 239, C₄₄ = −8.0, C₅₅ = 90.8 and C₆₆ = 24.4 GPa. Piezoelectric stress coefficients, with x along a and y in the plane of a and b: e₁₅ = 0.42, e₂₄ = −0.04, e₃₁ = 0.44, e₃₂ = 0.03 and e₃₃ = −0.43 C/m².", "The remaining notes are on the crystal's structure and ground state.", "At its size, the gap in r²SCAN+rVV10 is typically 20 to 40% too narrow, by our tests, and can be under half the real one."]}, "run_times": {"this_property": ["r²SCAN+rVV10 finite-difference Γ-point phonons with their ground state (6 atoms, 160 k-points): 29 s on 16 vCPUs (AMD EPYC).", "r²SCAN DFPT permittivity and Born charges with their ground state (6 atoms, 160 k-points, further k-points of its own for the field's response): 11 s on 16 vCPUs (AMD EPYC).", "r²SCAN+rVV10 single point with Berry-phase polarisation (6 atoms, 726 k-points): 37 s on 4 vCPUs (AMD EPYC).", "r²SCAN+rVV10 single point with Berry-phase polarisation, 6 runs (6 atoms, 726 k-points): 18 to 23 s each on 16 vCPUs (AMD EPYC), summing to 2.0 min.", "Together these used 45 vCPU-minutes."]}}